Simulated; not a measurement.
{"formula": "Ga4As3P", "space_group": "P-43m", "property": "point defect", "of": {"defect": "V on Ga's site"}, "method": {"name": "HSE06 supercell at one k-point, with the atoms held where r²SCAN left them after a search in PBEsol, and corrected for its size", "program": "VASP 6.6.1, with our DFT code for the band gap and the permittivities, and pydefect 0.10.1 for the correction", "known_error": "Twelve levels of V to Ni in five semiconductors, none an oxide or halide, lay 0.2 eV too near the valence band on average and up to 0.75."}, "notes": ["Where V has a partly filled d or f shell, its levels are less sure, since its structures and spins are r²SCAN's, and a hybrid too can misplace such a shell.", "Only the nearest neighbours are listed, so longer bonds may be left out.", "The remaining notes are on the crystal's structure and ground state.", "The gap in r²SCAN is typically 20 to 30% too narrow, by our tests."], "structure": {"cell": {"a": 5.611}, "sites": [["Ga", "4e", 0.2457, 0.2457, 0.2457], ["As", "3c", 0, 0.5, 0.5], ["P", "1a", 0, 0, 0]], "relaxed_in": "r²SCAN", "starting_structure": "an ordered model of a disordered alloy, made by putting other elements into a structure from the Materials Project or the Crystallography Open Database and relaxing it with the learned potential PET-OMat"}, "values": {"host_band_gap_eV": 1.67, "stable_charges": [0, -1], "transition_levels": [{"charges": "0/-1", "above_valence_band_eV": 1.21, "below_conduction_band_eV": 0.46}]}, "ground_state": {"method": "r²SCAN", "program": "our DFT code", "energy_above_hull_meV_per_atom": 5, "magnetic_order": "none"}, "notes_on_the_results": {"notes": ["Charges from +2 to −4 were calculated, in a supercell of 48 atoms whose images lie 9.7 Å apart. There, at one mean-value k-point, away from Γ, VASP relaxed 36 defect structures with PBEsol, and then, with r²SCAN, the best at each charge that the defect held. A relaxation stops, often at its first step in the second functional, once it is predicted to gain under 4 meV more in the first or 8 meV in the second, and that gain is counted. One that runs out of steps may have up to 50 meV left. The size correction (after Kumagai and Oba) uses a static permittivity of 12.9.", "VASP then ran HSE06 on four of the defect's structures and on the perfect cell, with the atoms held. Those are the states that were stable in r²SCAN or might become so, and the hybrid hasn't tested any other charge. The valence-band top is the perfect cell's highest level, moved by r²SCAN's step from its k-point to the true top, and the gap of 1.7 eV is HSE06's by our DFT code.", "As the Fermi level rises through the gap, the defect's charge goes from 0 to −1. (0/−1) lies 1.21 eV above the valence-band top and 0.46 eV below the conduction-band bottom. No positive state was found to be stable in the gap.", "Counting from the valence-band top, the study from r²SCAN's energies, in the same gap, has (0/−1) at 1.27 eV.", "At a charge of 0, with two unpaired electrons and 89% of the atoms' spin on one V, it has 1 P at 2.40 Å and 3 As at 2.47 Å, where Ga had 1 P at 2.39 Å and 3 As at 2.44 Å. At a charge of −1, with three unpaired electrons and 90% of the atoms' spin on one V, it has 1 P at 2.40 Å and 3 As at 2.50 Å, where Ga had 1 P at 2.39 Å and 3 As at 2.44 Å."]}, "run_times": {"this_property": ["Our DFT code, r²SCAN single point (8 atoms, 54 k-points): 6 s on 4 vCPUs (AMD EPYC).", "Our DFT code, HSE06 single point with band energies (8 atoms, 5×5×5 k-mesh, bands at 2 k-points): 35 s on 16 vCPUs (AMD EPYC).", "Our DFT code, r²SCAN single point with band energies (8 atoms, 5×5×5 k-mesh, bands at 4 k-points): 7 s on 4 vCPUs (AMD EPYC).", "Our DFT code, r²SCAN DFPT Γ-point phonons, permittivity and Born charges with their ground state (8 atoms, 128 k-points, 432-point k-mesh for the density and further k-points of its own for the field's response): 66 s on 16 vCPUs (AMD EPYC).", "pydefect, finite-size charge corrections, 38 runs: 2 to 3 s each on 4 vCPUs, summing to 79 s.", "Its runs, timed or not, include those on the perfect crystal, and the semilocal search for the defect's structures."]}}